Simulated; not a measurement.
{"fragment": "AlH2(CH3O)", "formula": "AlCH5O", "face": "D0₂₃-ZrAl₃(110)", "about": "Part of a network of reactions for the thermal atomic layer deposition of ZrAl3 on itself. The slab was cut from the crystal at rev-vdW-DF2's lattice (a = 4.007, c = 17.296 Å), and is 8.6 Å thick, with its lowest 57% of atoms held and Al outermost. In rev-vdW-DF2 it had the lowest surface energy of 26 endings of 5 low-index faces that aren't polar, each in its smallest cell, at chemical potentials midway between those of the film's equilibria with its two neighbouring solids. In rev-vdW-DF2's tests of this slab with Cl, CO and an adatom, a finer k-mesh than the energies' moved an energy of adsorption by up to 0.03 eV (1.9%), a wider cell (where the site was the same) by 0.01 eV (0.7%), and more held layers by 0.05 eV (3.6%), where the percentages are of those energies' mean size. The film is taken to be this form of the crystal, though it may grow in another, or be amorphous.", "method": "Plane-wave PAW DFT. rev-vdW-DF2 made the structures and vibrations, from starts that learned potentials proposed, and r²SCAN+rVV10, optB88-vdW and RPBE are single points on those structures. optB88-vdW is close kin to rev-vdW-DF2, so their agreement shows little, and RPBE has no dispersion, so it binds large fragments too weakly. A star marks what is adsorbed. Each fragment is alone in its cell on a clean face, where a film that grows is crowded and rough. Energies are electronic, with no zero-point energy unless they say so. The slab is Al66Zr18, with its lowest 48 atoms held, in a cell of 1.47 nm² by 25 Å, with a dipole correction. Its k-mesh is 2×2 shifted for structures and 3×3 shifted for energies, which are extrapolated from a Gaussian smearing of 0.2 eV. Each energy had a search for lower electronic states. rev-vdW-DF2's also tested for a magnet, and the other methods have spin only where it found one. Free molecules and solids were relaxed in rev-vdW-DF2 too, in cells and meshes of their own, and each method has one cutoff for them and the slab. Atoms count as bonded within 1.22 times the sum of their covalent radii plus 0.1 Å, and hollows of different stacking aren't told apart. Wavenumbers are with the slab held still, so by the reduced mass the stretch of a bond to one of its atoms is too low, by up to about half where that atom is much the lighter.", "search": "The learned potential PET-MAD relaxed 112 starts, which were made by docking it at random sites. It then tried 64 changes to the lowest. Another learned potential relaxed 144 more starts. DFT relaxed 5 of the proposed structures.", "known_errors": ["Against 9 binding energies of H, O and small molecules on Ru, Rh and Ir, derived from measurements, the mean absolute error was 0.33 eV (29% of the mean size) in rev-vdW-DF2, 0.49 (43%) in r²SCAN+rVV10, 0.33 (29%) in optB88-vdW and 0.29 (25%) in RPBE. In rev-vdW-DF2, all of them were too strong. RPBE's error is mostly that of NH₃ and two alkanes, which it binds too weakly or not at all. In rev-vdW-DF2, 7 differences between them of over 0.2 eV (0.61 on average) were 25% off, and 100% had the right sign. So rev-vdW-DF2 missed our pass mark (0.2 eV and 25%, with differences under 50% off and 85% right in sign). Trends between faces are barely tested. No measured case had a halogen, a precursor or a large ligand, or was on Mo or a compound.", "In all 26 whole reactions that were checked against tabulated enthalpies (of metal halides, carbonyls and RuO₄), all four methods put the way from the gaseous precursor to the film too far uphill, by a mean 1.6 to 1.9 eV a molecule (47% to 57% of the mean size). Their spread doesn't show this error, and how it's shared among the steps is unknown.", "A random 75 early fragments were searched again, about three times as hard and from another seed. In rev-vdW-DF2 that found a state over 0.1 eV lower (3% of a mean formation energy) in 6 of them, by at most 0.8 eV. The larger ones among them had had about 50 to 65 starts on PET-MAD, where later ones have 112."], "first_starts_that_became_something_else_on_PET-MAD": {"AlH(CH3O)* + H*": 18, "Al(CH3O)* + 2 H*": 2, "AlH2* + CH3O*": 1}, "adsorption_energy_eV": {"reaction": "AlH2(CH3O)(g) → AlH2(CH3O)*", "rev-vdW-DF2": -2.51, "r²SCAN+rVV10": -2.77, "optB88-vdW": -2.48, "RPBE": -1.87, "range": "0.90 eV, 37% of their mean size (0.29 eV without RPBE)", "signs": "agree"}, "formation_energy_eV": {"reaction": "Al(solid) + CH4(g) + H2O(g) → AlH2(CH3O)* + 0.5 H2(g)", "rev-vdW-DF2": -1.26, "r²SCAN+rVV10": -1.28, "optB88-vdW": -1.47, "RPBE": -0.43, "range": "1.04 eV, 94% of their mean size (0.21 eV without RPBE)", "signs": "agree"}, "desorption": {"about": "Whole, by detailed balance with an ideal gas, assuming that every collision sticks with no barrier, on 15 sites a nm². It may react sooner. The adsorbate's atoms vibrate harmonically on a rigid slab, with imaginary modes and those under 50 cm⁻¹ raised to that, which understates the entropy of what is loosely bound.", "°C": [200, 300, 400], "rev-vdW-DF2_zero_point_change_on_adsorbing_eV": 0.04, "free_energy_of_adsorption_at_10_Pa_eV": {"rev-vdW-DF2": [-1.16, -0.89, -0.62], "r²SCAN+rVV10": [-1.42, -1.15, -0.88], "optB88-vdW": [-1.13, -0.86, -0.59], "RPBE": [-0.52, -0.25, 0.02]}, "log10_rate_constant_per_s": {"rev-vdW-DF2": [-8.3, -3.8, -0.7], "r²SCAN+rVV10": [-11.2, -6.2, -2.7], "optB88-vdW": [-8.0, -3.6, -0.5], "RPBE": [-1.5, 1.8, 4.1], "range": [9.7, 8.0, 6.8], "range_without_RPBE": [3.2, 2.6, 2.2]}}, "in_rev-vdW-DF2": {"bonded": "Al to 3 Al and 1 Zr; O to 1 Al; H to 1 Al", "bonds_to_the_slab_Å": {"Al1–Al(s)": [2.71, 2.92, 3.05], "Al1–Zr(s)": [2.9], "O6–Al(s)": [1.89], "H7–Al(s)": [1.74]}, "own_bonds_Å": {"C2–H3": 1.1, "C2–H4": 1.1, "C2–H5": 1.1, "Al1–O6": 1.87, "C2–O6": 1.44, "Al1–H7": 1.84, "Al1–H8": 1.6}, "bader_charge_e": -1.03, "bader_charges_e": {"Al1": 1.47, "C2": 0.46, "H3": 0.01, "H4": 0.03, "H5": 0.02, "O6": -1.47, "H7": -0.85, "H8": -0.71}, "work_function_eV": {"clean": 4.21, "with_it": 4.14}, "d_band_centre_of_the_bonded_atoms_when_clean_eV": 1.24, "largest_move_of_a_slab_atom_Å": 0.18, "wavenumbers_cm-1": "61 90 103 142 185 193 225 343 441 483 563 623 989 994 1132 1156 1322 1421 1439 1445 1805 2924 2996 3019", "poses_and_their_eV_above_it_on_the_structures_mesh": [["Al to 3 Al and 1 Zr; O to 1 Al; H to 1 Al", 0.0], ["Al to 2 Al and 1 Zr; O to 1 Al; H to 1 Al", 0.06], ["Al to 2 Al and 1 Zr; O to 1 Al; H to 1 Al", 0.08]], "structure_Å": "Al1 0.00 0.00 1.37; C2 2.61 -0.03 2.80; H3 2.96 1.02 2.77; H4 1.98 -0.18 3.69; H5 3.47 -0.70 2.83; O6 1.82 -0.31 1.62; H7 -0.18 1.80 1.71; H8 -0.75 -0.56 2.67; Zr(s) -0.22 -0.14 -1.52; Al(s) -0.66 2.31 0.12; Al(s) -2.70 0.32 -0.03; Al(s) 2.42 -0.63 -0.14"}, "run_times": ["a search for a fragment's poses with the learned potential PET-MAD (92 atoms): 574 s on 16 vCPUs (AMD EPYC).", "relaxations with a learned potential, and not DFT (92 atoms): 34 s on one shared H100.", "rev-vdW-DF2 relaxation of a slab, 6 runs (84 to 92 atoms): 34 to 193 s each on 16 vCPUs (AMD EPYC, Intel Xeon).", "rev-vdW-DF2 single point on a slab, with a search for lower electronic states, 4 runs (84 to 92 atoms): 63 to 272 s each on 16 vCPUs (AMD EPYC, Intel Xeon).", "r²SCAN+rVV10 single point on a slab, with a search for lower electronic states, 2 runs (84 to 92 atoms): 99 to 270 s each on 16 vCPUs (AMD EPYC, Intel Xeon).", "optB88-vdW single point on a slab, with a search for lower electronic states, 2 runs (84 to 92 atoms): 56 to 57 s each on 16 vCPUs (AMD EPYC, Intel Xeon).", "RPBE single point on a slab, with a search for lower electronic states, 2 runs (84 to 92 atoms): 31 to 89 s each on 16 vCPUs (AMD EPYC, Intel Xeon).", "rev-vdW-DF2 force constants of an adsorbate by finite differences in the DFT code, 2 runs (92 atoms): 383 to 430 s each on 16 vCPUs (Intel Xeon)."]}